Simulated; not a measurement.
{"formula": "AgCuHgGeS4", "space_group": "I-4", "property": "point defect", "of": {"defect": "Al on Ge's site"}, "method": {"name": "DD-RSH-CAM supercell at one k-point, with the atoms held where r²SCAN left them after a search in PBEsol, and corrected for its size", "program": "VASP 6.6.1, with our DFT code for the band gap and the permittivities, and pydefect 0.10.1 for the correction", "known_error": "Four deep acceptors' levels were 0.4 to 1.2 eV deeper than measured."}, "notes": ["Those differ slightly, which adds to the error of any difference between the runs, and can by itself fail a check.", "Only the nearest neighbours are listed, so longer bonds may be left out.", "The remaining notes are on the crystal's structure and ground state.", "r²SCAN puts Cu's and Ag's filled d levels too high, so such a compound's gap is typically 0.6 to 1.1 eV too narrow, and can close."], "caution": "Some of these results are doubtful; see the notes after them.", "structure": {"cell": {"a": 5.632, "c": 10.804}, "sites": [["Ag", "2a", 0, 0, 0], ["Cu", "2b", 0, 0, 0.5], ["Hg", "2c", 0, 0.5, 0.25], ["Ge", "2d", 0, 0.5, 0.75], ["S", "8g", 0.2051, 0.2579, 0.6237]], "relaxed_in": "r²SCAN", "starting_structure": "a calculated one from the Open Quantum Materials Database"}, "values": {"host_band_gap_eV": 1.34, "stable_charges": [0, -1], "transition_levels": [{"charges": "0/-1", "above_valence_band_eV": 0.73, "below_conduction_band_eV": 0.61}]}, "ground_state": {"method": "r²SCAN", "program": "our DFT code", "energy_above_hull_meV_per_atom": 6, "magnetic_order": "none"}, "notes_on_the_results": {"notes": ["Charges from +1 to −1 were calculated, in a supercell of 48 atoms whose images lie 10.4 Å apart. There, at one mean-value k-point, away from Γ, VASP relaxed seven defect structures with PBEsol, and then, with r²SCAN, the best at each charge that the defect held. A relaxation stops, often at its first step in the second functional, once it is predicted to gain under 4 meV more in the first or 8 meV in the second, and that gain is counted. One that runs out of steps may have up to 50 meV left. The size correction (after Kumagai and Oba) uses a static permittivity of 11.8 to 16.1 by axis, from our DFT code's perturbation theory with r²SCAN. That functional gives this crystal a direct gap of only 0.28 eV, so the permittivity is a rough one, from a coarse k-mesh that avoids the points of high symmetry.", "VASP then ran DD-RSH-CAM on three of the defect's structures and on the perfect cell, with the atoms held. Those are the states that were stable in r²SCAN or might become so, and the hybrid hasn't tested any other charge. The valence-band top is the perfect cell's highest level, moved by r²SCAN's step from its k-point to the true top, and the gap of 1.3 eV is DD-RSH-CAM's by our DFT code. These values leave out spin–orbit coupling, which narrows the ground state's gap by 0.03 eV. DD-RSH-CAM's share of exact exchange falls from 100% at short range to 10% at long range, which is the inverse of the crystal's electronic permittivity, and is half way between at 0.4 Å. In our tests DD-RSH-CAM gives Cu₂O its measured gap, but makes those of CuCl, CuBr and CuI 0.5 to 0.8 eV too wide.", "As the Fermi level rises through the gap, the defect's charge goes from 0 to −1. (0/−1) lies 0.73 eV above the valence-band top and 0.61 eV below the conduction-band bottom. No positive state was found to be stable in the gap.", "Counting from the valence-band top, the study from r²SCAN's energies, in HSE06's gap of 1.0 eV, has (0/−1) shallow, about 0.045 eV from the valence-band top by a hydrogen-like model.", "At a charge of −1, it has 4 S at 2.25 Å, where Ge had 4 S at 2.25 Å. At a charge of 0, with one unpaired electron and 87% of the atoms' spin on one Cu, it has 4 S at 2.25 Å, where Ge had 4 S at 2.25 Å.", "At a charge of 0, DD-RSH-CAM leaves a force of 0.8 eV/Å, net of any in the perfect cell, on an atom, so that state might gain up to some tenths of an eV by relaxing."]}, "run_times": {"this_property": ["Our DFT code, r²SCAN DFPT permittivity and Born charges with their ground state (8 atoms, 245 k-points, 9×9×9 k-mesh for the density and further k-points of its own for the field's response): 2.2 min on 4 vCPUs (AMD EPYC 9R45).", "Our DFT code, RPA@r²SCAN dielectric matrix at one q-point with its ground state (8 atoms, 4 k-points, 715 empty bands, 150 eV screening cutoff): 7 s on 16 vCPUs (AMD EPYC).", "Our DFT code, DD-RSH-CAM single point (8 atoms, 5×5×5 k-mesh): 43 s on 16 vCPUs (AMD EPYC).", "Our DFT code, DD-RSH-CAM's screened stand-in single point with band energies (8 atoms, 5×5×5 k-mesh, bands at 1 k-point): 99 s on 16 vCPUs (AMD EPYC).", "Our DFT code, r²SCAN single point (8 atoms, 4×4×4 k-mesh): 8 s on 4 vCPUs (Intel Xeon Platinum 8488C).", "Our DFT code, HSE06 single point with band energies (8 atoms, 5×5×5 k-mesh, bands at 1 k-point): 70 s on 16 vCPUs (AMD EPYC).", "Our DFT code, r²SCAN single point with band energies (8 atoms, 5×5×5 k-mesh, bands at 4 k-points): 10 s on 4 vCPUs (AMD EPYC).", "Our DFT code, r²SCAN DFPT permittivity and Born charges with their ground state (8 atoms, 4×4×4 k-mesh): 6.6 min on 4 vCPUs (AMD EPYC).", "Our DFT code, r²SCAN DFPT Γ-point phonons with their ground state (8 atoms, 4×4×4 k-mesh): 6.0 min on 16 vCPUs (AMD EPYC).", "pydefect, finite-size charge corrections, 8 runs: 2 to 3 s each on 4 vCPUs (AMD EPYC), summing to 19 s.", "Its runs, timed or not, include those on the perfect crystal, and the semilocal search for the defect's structures."]}}